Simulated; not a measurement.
{"formula": "BaTa2O6", "space_group": "Pmma", "property": "Seebeck coefficient against doping and temperature", "of": {"carriers": "electrons"}, "method": {"name": "Boltzmann equation at a constant relaxation time, on HSE06's bands with spin–orbit coupling, as our own script fitted them to its levels and r²SCAN's", "program": "The DFT code and BoltzTraP2 26.3.1", "known_error": "In our only tests with gaps over 1 eV in r²SCAN, on three oxides and TiCoSb, whose gaps reach 2.2 eV, it fell short of all 14 measured coefficients, typically by a third. Our checks add no k-points between the lines that a note describes, so a value can occasionally be off by several times what they show, above all where many bands cross near an edge, as in a supercell."}, "notes": ["Each mass is that of one parabolic band with as many electrons and the same conductivity or Seebeck coefficient.", "While one sign of carrier conducts, the coefficient depends on how the relaxation time changes with energy, and not on its length. The second set of values has scattering in proportion to the density of states, which in doped crystals missed measurements by more, nearly always falling short, and sometimes had the wrong sign.", "The highest power factor is sought among the dopings of 10¹⁷ to 10²¹ per cm³ that give the coefficient the carriers' own sign, and leave the Fermi level within 0.5 eV of the gap.", "Doping only moves the Fermi level in the static crystal's bands, which is crude at 10²¹ per cm³. Phonon drag and polarons are left out, and whether the crystal can be so doped or so heated isn't calculated.", "The remaining notes are on the crystal's structure and ground state.", "In a wide-gap oxide of Ti, V, Nb, Ta, Mo or W, the gap in r²SCAN is typically 0 to 15% below the measured edge of absorption, by our tests."], "caution": "Some of these results are doubtful; see the notes after them.", "values": {"net_doping_per_cm3": [1e+18, 1e+19, 1e+20, 1e+21], "seebeck_coefficient_microvolt_per_K": {"300 K": [-543, -346, -158, -30], "600 K": [-619, -421, -226, -64], "900 K": [-662, -464, -268, -94]}, "seebeck_coefficient_with_scattering_by_density_of_states_microvolt_per_K": {"300 K": [-510, -313, -133, -9], "600 K": [-591, -393, -200, -32], "900 K": [-632, -434, -238, -61]}, "seebeck_coefficient_by_axis_microvolt_per_K": {"a": {"300 K": [null, null, null, null], "600 K": [null, null, null, null], "900 K": [null, null, null, null]}, "b": {"300 K": [-545, -348, -160, -35], "600 K": [-623, -425, -230, -74], "900 K": [-670, -472, -276, -106]}, "c": {"300 K": [-540, -342, -155, -11], "600 K": [-608, -410, -214, -25], "900 K": [-639, -441, -242, -42]}}, "conductivity_over_relaxation_time_1e18_per_ohm_m_s": {"300 K": [0.044, 0.44, 4.3, 36], "600 K": [0.042, 0.42, 4.1, 35], "900 K": [0.039, 0.39, 3.9, 34]}, "conductivity_over_relaxation_time_by_axis_1e18_per_ohm_m_s": {"a": {"300 K": [null, null, null, null], "600 K": [null, null, null, null], "900 K": [null, null, null, null]}, "b": {"300 K": [0.092, 0.92, 9.1, 84], "600 K": [0.09, 0.9, 8.9, 83], "900 K": [0.088, 0.87, 8.7, 82]}, "c": {"300 K": [0.037, 0.37, 3.6, 24], "600 K": [0.034, 0.34, 3.3, 21], "900 K": [0.03, 0.3, 2.9, 19]}}, "fermi_level_above_the_conduction_band_bottom_eV": {"300 K": [-0.1, -0.04, 0.04, 0.26], "600 K": [-0.25, -0.13, 0.0, 0.25], "900 K": [-0.42, -0.24, -0.05, 0.24]}, "conductivity_mass_in_electron_masses": {"300 K": [0.65, 0.65, 0.66, 0.78], "600 K": [0.68, 0.68, 0.69, 0.8], "900 K": [0.72, 0.72, 0.73, 0.83]}, "seebeck_mass_in_electron_masses": {"300 K": [1.5, 1.5, 1.4, 1.0], "600 K": [1.3, 1.3, 1.3, 1.1], "900 K": [1.2, 1.2, 1.2, 1.1]}, "highest_power_factor_over_relaxation_time_1e10_W_per_m_K2_s": {"300 K": 11, "600 K": 23, "900 K": 36}, "doping_at_that_power_factor_per_cm3": {"300 K": 1e+20, "600 K": 2e+20, "900 K": 4e+20}, "seebeck_coefficient_at_that_power_factor_microvolt_per_K": {"300 K": -150, "600 K": -160, "900 K": -162}, "gap_of_these_bands_eV": 4.03}, "structure": {"cell": {"a": 10.467, "b": 3.922, "c": 6.194}, "sites": [["Ba", "2e", 0.25, 0, 0.1848], ["Ta", "4j", 0.0759, 0.5, 0.7151], ["O", "2b", 0, 0.5, 0], ["O", "2f", 0.25, 0.5, 0.8377], ["O", "4i", 0.0815, 0, 0.7205], ["O", "4j", 0.1083, 0.5, 0.3975]], "relaxed_in": "r²SCAN", "starting_structure": "a calculated one from the Open Quantum Materials Database"}, "ground_state": {"method": "r²SCAN", "program": "dft", "energy_above_hull_meV_per_atom": 24, "magnetic_order": "none"}, "notes_on_the_results": {"notes": ["The bands are r²SCAN's, corrected by a fit to HSE06's own levels at 39 k-points. Near the edges the fit misses a point that is left out of it by about 2 meV, on average.", "The bands have a gap of 4.03 eV, against a gap of 3.04 eV in r²SCAN with spin–orbit coupling.", "Within 0.3 eV of their bottom, the conduction bands have minima at the zone-boundary point k = (0, 0, 0.5) (one valley) and at the zone-boundary point k = (0.5, 0, 0.5) (one valley, 0.02 eV higher). Here k is in the reciprocal axes of the conventional cell. Valleys with a barrier of under 15 meV between them count as one. Where two bands cross, the interpolation can make the crossing look like a valley.", "The sums count the calculated bands' states within 1.2 eV of the band edges, with BoltzTraP2's limit on the Fermi function's argument (fd._FD_XMAX) set to 60. For the second set, our script finds the mean squared velocity at each energy in bins of 0.005 meV, on up to eight randomly shifted k-meshes.", "BoltzTraP2 interpolated the bands from 400 k-points that symmetry leaves distinct, and misses further points near the edges by about 1 meV. The crystal's lattice planes lie up to 10.5 Å apart, so each k-point near a band edge was put on a line of 12 across the zone, at right angles to those planes. As a check, the sums were repeated with lines of half as many, and with a Fourier series that is smoother from one line to the next, each time with other random shifts. That changes the given tables of Seebeck coefficients and conductivities by 1% or less, with a coefficient's size taken as at least 86 μV/K and at most 500. The values along an axis are null wherever it conducts under 2% as well as the best, since the fit's errors of a few meV can exceed the bands' own dispersion along it.", "The values without an axis are for grains of all orientations side by side. It can conduct under 5% as well along a as it does at best, so the coefficient there is of little use.", "The remaining notes are on the crystal's structure and ground state.", "The crystal lies 24 meV per atom above another structure of this formula, one built by analogy with a form of BaNb₂O₆, in space group Pbam."]}, "run_times": {"this_property": ["r²SCAN+SOC single point with band energies, 5 runs (18 atoms, 40 k-points): from 13 s (bands at 9 k-points) to 45 s (bands at 80 k-points) on 16 vCPUs (AMD EPYC), summing to 2.5 min.", "Gaussian-process model of a hybrid's correction to the bands, 3 runs: 1 to 2 s each on 4 vCPUs (AMD EPYC), summing to 5 s.", "HSE06+SOC single point with band energies, 3 runs (18 atoms, 20 k-points, light settings): from 77 s (bands at 9 k-points) to 93 s (bands at 12 k-points) on 16 vCPUs (AMD EPYC), summing to 4.2 min.", "r²SCAN+SOC single point with band energies, 2 runs (18 atoms, 40 k-points): 52 s (bands at 83 k-points) and 76 s (bands at 82 k-points) on 16 vCPUs (Intel Xeon).", "BoltzTraP2, band interpolation and Boltzmann transport, 3 runs (18 atoms, 16 bands): from 13 s to 25 s (both of those: 400 irreducible k-points) on 4 vCPUs (AMD EPYC), summing to 61 s.", "BoltzTraP2, band interpolation and search for valleys (18 atoms, 16 bands, 241 irreducible k-points): 3 s on 4 vCPUs (AMD EPYC).", "Together these used 2.4 vCPU-hours."]}}